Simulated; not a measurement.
{"formula": "CuMnO2", "space_group": "C2/m", "property": "relaxed structure and ground state", "method": {"name": "PBE0", "program": "dft", "in_general": "The crystal is relaxed with density functional theory in a plane-wave PAW code, using PBE0, a hybrid functional with a quarter of exact exchange, with spin. DFT starts from a learned potential's guess (PET-MAD or PET-OMat) where that lies near the starting structure, and from the starting structure too where the guess goes far. A few collinear magnetic orders are tried wherever a moment survives, and the relaxation keeps the starting symmetry unless such an order lowers it. All this is at 0 K, for perfectly ordered crystals, without zero-point energy, spin–orbit coupling, a Hubbard U or long-range dispersion forces. Here r²SCAN relaxes each crystal first and searches its magnetic orders. PBE0 then relaxes it again on a coarser k-mesh, and its energy is corrected to the usual mesh by the change that r²SCAN shows between the two. In HSE06, where we tested it, that leaves an error of about 2 meV per atom in an insulator, and up to 20 in a metal. Where both functionals give a crystal no moments and a gap of over 0.15 eV, and r²SCAN shows that the coarser mesh displaces its structure, that is corrected in the same way."}, "values": {"volume_Å3_per_atom": 11.63, "density_g_per_cm3": 5.37, "formation_energy_eV_per_atom": -1.43, "band_gap_eV": 2.89, "least_direct_gap_eV": 3.35, "magnetic_order": "antiferromagnetic", "net_spin_moment_μB_per_formula_unit": 0.0, "largest_atomic_spin_moment_μB": 3.32}, "structure": {"cell": {"a": 5.679, "b": 2.874, "c": 5.876, "beta": 104.11}, "sites": [["Cu", "2a", 0, 0, 0], ["Mn", "2d", 0, 0.5, 0.5], ["O", "4i", 0.0898, 0, 0.3224]], "relaxed_in": "PBE0", "starting_structure": "a calculated one from the Materials Project", "before_relaxation": {"space_group": "C2/m", "cell": {"a": 5.575, "b": 2.893, "c": 5.875, "beta": 103.97}, "sites": [["Cu", "2a", 0, 0, 0], ["Mn", "2d", 0, 0.5, 0.5], ["O", "4i", 0.095, 0, 0.32]]}}, "notes_on_the_results": {"notes": ["Relaxed CuMnO₂: space group C2/m, 4 atoms in the primitive cell, 11.63 Å³ per atom, 5.37 g/cm³", "Neighbours: Cu has 2 O at 1.84 Å (180° apart) and 2 Cu at 2.87 Å. Mn has 6 O (4 at 1.92 and 2 at 2.31 Å) [MnO₆ octahedron, uneven bonds, angles 83 to 97°]. O has 1 Cu at 1.84 Å and 3 Mn (2 at 1.92 and 1 at 2.31 Å). The shortest Mn–Mn distance is 2.87 Å and Cu–Mn 3.27 Å.", "Formation energy: −1.430 eV per atom, from fcc Cu (space group Fm-3m), antiferromagnetic δ-Mn (space group Im-3m, not its usual form) and O₂ molecules.", "Magnetism: antiferromagnetic, with no net moment. Spins are opposed in all of the Mn–Mn pairs at 2.87 Å and in half at 3.18 Å. The spins form alternating (110) layers, 2.5 Å apart. The moments within atomic spheres, whose radii are about 0.4 of each atom's shortest bond and so grow with it, are Mn ±3.32, O ±0.04 μB. r²SCAN searched the magnetic orders from nine collinear starts, and its best with opposed spins was then relaxed in PBE0, as were parallel spins. In PBE0 it lies 43 meV per Mn below them. In r²SCAN itself, the best order with opposed spins lies 49 meV per Mn below parallel spins.", "r²SCAN had relaxed the crystal to 11.45 Å³ per atom.", "Band gap (PBE0): 2.89 eV, indirect. The least direct gap is 3.35 eV. That is in the zone of the magnetic cell, which is twice as large as the crystal's primitive cell and folds its bands. On this structure r²SCAN's gap is 1.02 eV, and its least direct gap is 1.26 eV."]}, "run_times": {"this_calculation": ["r²SCAN single point, 19 runs (spin-polarised): from 5 s (4 atoms, 192 k-points) to 20 s (4 atoms, 800 k-points) on 4 vCPUs (Intel Xeon), summing to 3.4 min.", "r²SCAN single point, 3 runs (spin-polarised): from 5 s (16 atoms, 100 k-points, light settings) to 37 s (8 atoms, 420 k-points) on 16 vCPUs, summing to 56 s.", "r²SCAN relaxation (4 atoms, 384 k-points, spin-polarised, 7 steps): 11 s on 4 vCPUs (Intel Xeon).", "r²SCAN relaxation (8 atoms, 216 k-points, spin-polarised, 5 steps): 9 s on 16 vCPUs (AMD EPYC).", "PBE0 single point, 2 runs (spin-polarised): 18 s (4 atoms, 192 k-points) and 19 s (8 atoms, 96 k-points) on 16 vCPUs.", "PBEsol+U single point, 4 runs (spin-polarised): from 3 s (4 atoms, 50 k-points) to 4 s (8 atoms, 32 k-points) on 4 vCPUs (Intel Xeon), summing to 14 s.", "PBEsol+U search for the lowest filling of the orbitals, 2 runs (spin-polarised, light settings): 2 s (4 atoms, 50 k-points) and 3 s (8 atoms, 32 k-points) on 4 vCPUs (Intel Xeon).", "PBE0 single point, 2 runs (spin-polarised): 1.7 min (4 atoms, 192 k-points) and 4.5 min (8 atoms, 96 k-points) on 16 vCPUs (AMD EPYC).", "PBE0 relaxation, 2 runs (spin-polarised, 6 steps): 59 s (4 atoms, 192 k-points) and 66 s (8 atoms, 96 k-points) on 16 vCPUs.", "r²SCAN single point with band energies, 3 runs (8 atoms, 420 k-points, spin-polarised): from 11 s (bands at 376 k-points) to 26 s (bands at 81 k-points) on 16 vCPUs, summing to 49 s.", "PBE0 single point with band energies (8 atoms, 72 k-points, bands at 4 k-points, spin-polarised): 40 s on 16 vCPUs (Intel Xeon).", "Together these used 3.3 vCPU-hours."]}}